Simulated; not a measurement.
{"formula": "BaSrMgP2", "space_group": "Cmc2_1", "property": "second-order optical susceptibility", "method": {"name": "r²SCAN perturbation theory to third order, for the electrons at low frequency with the ions held, on the structure from r²SCAN+rVV10", "program": "The DFT code, with our own scripts for the figures over directions", "known_error": "In our tests on CdTe, ZnGeP₂, GaAs and ZnO, whose gaps in r²SCAN are under 1.5 eV, the largest entries were 1.2, 1.2, 1.35 and 3.2 times those measured with infrared light (ZnO's by Zu et al., arXiv:2304.14532), and a smaller entry was far rougher."}, "notes": ["The response has local fields but no excitons, and keeps r²SCAN's own gap, which is about 1.4 eV on its k-mesh, though a mesh can miss the band edges.", "d is half of χ⁽²⁾, in Voigt's notation with x, y and z along a, b and c. Symmetry, and Kleinman's at low frequency, gives the entries that aren't listed, and all change sign in the inverted crystal.", "A powder's d is Kurtz and Perry's root mean square over orientations, which ignores phase matching. The largest d is a size, without its sign.", "The remaining notes are on the crystal's structure and ground state.", "The gap in r²SCAN+rVV10 is typically 20 to 30% too narrow, by our tests."], "structure": {"cell": {"a": 4.42, "b": 17.107, "c": 7.478}, "sites": [["Ba", "4a", 0, 0.203, 0], ["Sr", "4a", 0, 0.0341, 0.3181], ["Mg", "4a", 0, 0.4084, 0.1675], ["P", "4a", 0, 0.1631, 0.5862], ["P", "4a", 0, 0.445, 0.5211]], "relaxed_in": "r²SCAN+rVV10", "starting_structure": "a calculated one from the Open Quantum Materials Database"}, "values": {"powder_d_pm_per_V": 11.0, "largest_d_with_pump_and_harmonic_polarised_alike_pm_per_V": 27.1, "light_polarised_for_that_d": "along c", "d_pm_per_V": {"d33": -27.1, "d31": 3.89, "d32": 3.27}, "refractive_indices_for_light_polarised": {"along a": 2.689, "along b": 2.67, "along c": 2.699}, "miller_ratio_pm_per_V": 0.046}, "ground_state": {"method": "r²SCAN+rVV10", "program": "dft", "energy_above_hull_meV_per_atom": 0, "magnetic_order": "none"}, "notes_on_the_results": {"notes": ["Miller's ratio is the powder's d over the cube of the mean linear susceptibility. The run bounds its own numerical error at 0.06 pm/V in an entry of d."]}, "run_times": {"this_property": ["r²SCAN DFPT Raman tensors and χ⁽²⁾ with their ground state (10 atoms, 75 k-points, 726-point k-mesh for the density and further k-points of its own for the field's response): 2.7 min on 16 vCPUs (AMD EPYC)."]}}